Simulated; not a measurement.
{"formula": "C10H16N4O7Zn", "space_group": "P-1", "property": "electric field gradients and quadrupole couplings", "method": {"name": "r²SCAN+rVV10", "program": "dft", "known_error": "In our tests on 74 crystals, 83 quadrupole couplings of various elements lay typically 10% from the measured ones, and within 25% four times in five, though small ones can be far off."}, "notes": ["The gradients are for atoms at rest. Vzz is the tensor's principal value of largest size. A coupling is the size of eQVzz/h, for the isotope's tabulated quadrupole moment Q (Stone, IAEA, INDC(NDS)-0833, 2021). A site's number counts its element's sites in the structure's order.", "Our tests had no ²H, and no ¹⁴N in a molecule. Where water or a CH₃, NH₃ or NH₄ group turns, a measured coupling is an average, and can be far smaller.", "The remaining notes are on the crystal's structure and ground state.", "The gap in r²SCAN+rVV10 is typically 20 to 30% too narrow, by our tests."], "caution": "Some of these results are doubtful; see the notes after them.", "structure": {"cell": {"a": 8.165, "b": 9.607, "c": 10.623, "alpha": 67.41, "beta": 68.49, "gamma": 69.69}, "sites": [["N", "2i", 0.0161, 0.3023, 0.3939], ["N", "2i", 0.2028, 0.4412, 0.9222], ["N", "2i", 0.2777, 0.917, 0.5219], ["N", "2i", 0.2964, 0.4892, 0.3979], ["H", "2i", 0.0032, 0.2734, 0.4994], ["H", "2i", 0.0172, 0.1812, 0.0661], ["H", "2i", 0.0623, 0.2024, 0.3651], ["H", "2i", 0.1093, 0.649, 0.6242], ["H", "2i", 0.0972, 0.4296, 0.9008], ["H", "2i", 0.147, 0.945, 0.5847], ["H", "2i", 0.2309, 0.3812, 1.0168], ["H", "2i", 0.2269, 0.447, 0.5005], ["H", "2i", 0.2779, 0.8659, 0.4505], ["H", "2i", 0.2843, 0.6056, 0.3738], ["H", "2i", 0.3192, 0.065, 0.6806], ["H", "2i", 0.327, 1.0149, 0.4633], ["H", "2i", 0.3606, 0.8433, 0.5851], ["H", "2i", 0.4255, 0.5228, 0.8651], ["H", "2i", 0.4307, 0.4351, 0.3879], ["H", "2i", 0.4426, 0.7677, 0.0725], ["Zn", "2i", 0.1887, 0.4401, 0.285], ["C", "2i", 0.0486, 0.2802, 0.7804], ["C", "2i", 0.1245, 0.1048, 0.0095], ["C", "2i", 0.1566, 0.138, 0.864], ["C", "2i", 0.1943, 0.9403, 0.2413], ["C", "2i", 0.2283, 0.9721, 0.0845], ["C", "2i", 0.2933, 0.0372, 0.7939], ["C", "2i", 0.3168, 0.5247, 0.826], ["C", "2i", 0.3631, 0.8707, 0.0134], ["C", "2i", 0.396, 0.9025, 0.8677], ["C", "2i", 0.4622, 0.2039, 0.2119], ["O", "2i", 0.0677, 0.6239, 0.1526], ["O", "2i", 0.0745, 0.0399, 0.2979], ["O", "2i", 0.0763, 0.3028, 0.6515], ["O", "2i", 0.2892, 0.8184, 0.3065], ["O", "2i", 0.3087, 0.5995, 0.7029], ["O", "2i", 0.3728, 0.3305, 0.143], ["O", "2i", 0.4355, 0.1689, 0.3432]], "relaxed_in": "r²SCAN+rVV10", "starting_structure": "a measured one from the Crystallography Open Database"}, "values": {"sites": {"N1": {"Vzz_1e21_V_per_m2": -4.46, "asymmetry": 0.08, "Vzz_axis": "at 67° to the line to its nearest atom, an H", "isotope": "14N", "quadrupole_coupling_size_MHz": 2.2, "highest_NQR_line_MHz": 1.69}, "N2": {"Vzz_1e21_V_per_m2": -5.6, "asymmetry": 0.25, "Vzz_axis": "at 88° to the line to its nearest atom, an H", "isotope": "14N", "quadrupole_coupling_size_MHz": 2.77, "highest_NQR_line_MHz": 2.25}, "N3": {"Vzz_1e21_V_per_m2": -0.77, "asymmetry": 0.57, "Vzz_axis": "towards a neighbouring H", "isotope": "14N", "quadrupole_coupling_size_MHz": 0.379, "highest_NQR_line_MHz": 0.338}, "N4": {"Vzz_1e21_V_per_m2": -4.14, "asymmetry": 0.12, "Vzz_axis": "at 67° to the line to its nearest atom, an H", "isotope": "14N", "quadrupole_coupling_size_MHz": 2.04, "highest_NQR_line_MHz": 1.59}, "H1": {"Vzz_1e21_V_per_m2": 3.35, "asymmetry": 0.09, "isotope": "2H", "quadrupole_coupling_size_MHz": 0.231, "highest_NQR_line_MHz": 0.179}, "H2": {"Vzz_1e21_V_per_m2": 2.85, "asymmetry": 0.01, "isotope": "2H", "quadrupole_coupling_size_MHz": 0.197, "highest_NQR_line_MHz": 0.148}, "H3": {"Vzz_1e21_V_per_m2": 3.14, "asymmetry": 0.07, "isotope": "2H", "quadrupole_coupling_size_MHz": 0.217, "highest_NQR_line_MHz": 0.167}, "H4": {"Vzz_1e21_V_per_m2": 3.11, "asymmetry": 0.07, "isotope": "2H", "quadrupole_coupling_size_MHz": 0.215, "highest_NQR_line_MHz": 0.165}, "H5": {"Vzz_1e21_V_per_m2": 3.17, "asymmetry": 0.14, "isotope": "2H", "quadrupole_coupling_size_MHz": 0.219, "highest_NQR_line_MHz": 0.172}, "H6": {"Vzz_1e21_V_per_m2": 2.63, "asymmetry": 0.02, "isotope": "2H", "quadrupole_coupling_size_MHz": 0.181, "highest_NQR_line_MHz": 0.137}, "H7": {"Vzz_1e21_V_per_m2": 3.35, "asymmetry": 0.15, "isotope": "2H", "quadrupole_coupling_size_MHz": 0.232, "highest_NQR_line_MHz": 0.182}, "H8": {"Vzz_1e21_V_per_m2": 3.32, "asymmetry": 0.07, "isotope": "2H", "quadrupole_coupling_size_MHz": 0.229, "highest_NQR_line_MHz": 0.176}, "H9": {"Vzz_1e21_V_per_m2": 2.19, "asymmetry": 0.02, "isotope": "2H", "quadrupole_coupling_size_MHz": 0.151, "highest_NQR_line_MHz": 0.114}, "H10": {"Vzz_1e21_V_per_m2": 3.1, "asymmetry": 0.08, "isotope": "2H", "quadrupole_coupling_size_MHz": 0.214, "highest_NQR_line_MHz": 0.165}, "H11": {"Vzz_1e21_V_per_m2": 2.9, "asymmetry": 0.01, "isotope": "2H", "quadrupole_coupling_size_MHz": 0.2, "highest_NQR_line_MHz": 0.151}, "H12": {"Vzz_1e21_V_per_m2": 2.77, "asymmetry": 0.01, "isotope": "2H", "quadrupole_coupling_size_MHz": 0.191, "highest_NQR_line_MHz": 0.144}, "H13": {"Vzz_1e21_V_per_m2": 3.14, "asymmetry": 0.04, "isotope": "2H", "quadrupole_coupling_size_MHz": 0.217, "highest_NQR_line_MHz": 0.165}, "H14": {"Vzz_1e21_V_per_m2": 2.48, "asymmetry": 0.06, "isotope": "2H", "quadrupole_coupling_size_MHz": 0.172, "highest_NQR_line_MHz": 0.131}, "H15": {"Vzz_1e21_V_per_m2": 3.19, "asymmetry": 0.08, "isotope": "2H", "quadrupole_coupling_size_MHz": 0.22, "highest_NQR_line_MHz": 0.17}, "H16": {"Vzz_1e21_V_per_m2": 2.9, "asymmetry": 0.02, "isotope": "2H", "quadrupole_coupling_size_MHz": 0.2, "highest_NQR_line_MHz": 0.151}, "Zn": {"Vzz_1e21_V_per_m2": -5.31, "asymmetry": 0.69, "isotope": "67Zn", "quadrupole_coupling_size_MHz": 15.7, "highest_NQR_line_MHz": 4.36}, "C1": {"Vzz_1e21_V_per_m2": 3.77, "asymmetry": 0.42}, "C2": {"Vzz_1e21_V_per_m2": 3.92, "asymmetry": 0.05}, "C3": {"Vzz_1e21_V_per_m2": 2.32, "asymmetry": 0.5}, "C4": {"Vzz_1e21_V_per_m2": 3.75, "asymmetry": 0.23}, "C5": {"Vzz_1e21_V_per_m2": 2.57, "asymmetry": 0.3}, "C6": {"Vzz_1e21_V_per_m2": 3.84, "asymmetry": 0.02}, "C7": {"Vzz_1e21_V_per_m2": 4.06, "asymmetry": 0.45}, "C8": {"Vzz_1e21_V_per_m2": 3.91, "asymmetry": 0.06}, "C9": {"Vzz_1e21_V_per_m2": 2.22, "asymmetry": 0.57}, "C10": {"Vzz_1e21_V_per_m2": 3.86, "asymmetry": 0.42}, "O1": {"Vzz_1e21_V_per_m2": 10.3, "asymmetry": 0.9, "isotope": "17O", "quadrupole_coupling_size_MHz": 6.39, "highest_NQR_line_MHz": 1.72}, "O2": {"Vzz_1e21_V_per_m2": -13.9, "asymmetry": 0.48, "isotope": "17O", "quadrupole_coupling_size_MHz": 8.6, "highest_NQR_line_MHz": 2.48}, "O3": {"Vzz_1e21_V_per_m2": -13.8, "asymmetry": 0.32, "isotope": "17O", "quadrupole_coupling_size_MHz": 8.51, "highest_NQR_line_MHz": 2.51}, "O4": {"Vzz_1e21_V_per_m2": -12.8, "asymmetry": 0.52, "isotope": "17O", "quadrupole_coupling_size_MHz": 7.9, "highest_NQR_line_MHz": 2.26}, "O5": {"Vzz_1e21_V_per_m2": -13.4, "asymmetry": 0.45, "isotope": "17O", "quadrupole_coupling_size_MHz": 8.31, "highest_NQR_line_MHz": 2.4}, "O6": {"Vzz_1e21_V_per_m2": 10.2, "asymmetry": 0.98, "isotope": "17O", "quadrupole_coupling_size_MHz": 6.32, "highest_NQR_line_MHz": 1.68}, "O7": {"Vzz_1e21_V_per_m2": -13.8, "asymmetry": 0.41, "isotope": "17O", "quadrupole_coupling_size_MHz": 8.55, "highest_NQR_line_MHz": 2.49}}}, "ground_state": {"method": "r²SCAN+rVV10", "program": "dft", "energy_above_hull_meV_per_atom": 89, "magnetic_order": "none"}, "notes_on_the_results": {"notes": ["By Löwdin's projections, N1's p orbital along the axis of Vzz holds 1.73 electrons, and the two across it 1.37 each on average; N2's p orbital along the axis of Vzz holds 1.60 electrons, and the two across it 1.30 each on average; N4's p orbital along the axis of Vzz holds 1.72 electrons, and the two across it 1.37 each on average. These counts move charge from anions to cations, so they compare only between sites with like neighbours, and to about 0.03 electron. In our tests such counts followed large changes of a gradient, but not always those of about 10%.", "Where the asymmetry is near 1, Vzz's sign and axis say little."]}, "run_times": {"this_property": ["r²SCAN+rVV10 single point with electric field gradients (76 atoms, 60 k-points): 36 s on 16 vCPUs (AMD EPYC).", "r²SCAN+rVV10 single point (76 atoms, 60 k-points): 54 s on 16 vCPUs (AMD EPYC).", "Together these used 24 vCPU-minutes."]}}